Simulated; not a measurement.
{"material": "amorphous Si₀.₈Ga₀.₂O₁.₉ on 4H-SiC", "family": "amorphous insulators on GaN and silicon carbide", "design": {"channel": "4H-SiC", "host": "Si", "guest": "Ga", "share": 0.2, "nitrogen": 0}, "what": "one periodic stack of amorphous Si₀.₈Ga₀.₂O₁.₉ and 4H-SiC(0001), with two interfaces", "formula": "Ga8C120H24O88Si152", "method": "Quenched from the melt with the learned potential PET-MAD, and partly relaxed in r²SCAN with the channel's inner planes held. The barriers use this stack's line-up, HSE06 edges for the channel, and dielectric-dependent PBE0 edges for the vibrating glass. The channel is two mirrored halves, whose backs are capped with hydrogen and face each other across a gap.", "check_against_measurements": {"summary": "Barriers for holes were compared with 18 photoemission values from three groups, mostly of simple oxides on GaN. A change of insulator within one group's values was 0.63 eV off, against 1.03 eV for predicting no change, but among the metal oxides alone it was hardly better than predicting no change. Barriers for electrons failed the same check (1.6 eV off, no better than no change), and oxynitrides, the interface's own dipole and the other properties are unchecked.", "properties": {"barrier for holes": {"bar": "missed, with an error in a change of 0.63 eV, where 0.5 was allowed and predicting no change gives 1.03", "least_change_taken_as_resolved": "0.65 eV"}}, "failed": {"barrier for electrons": "an error in a change of 1.63 eV, against a bar of 0.50 and 1.60 for predicting no change"}}, "known_limit": "Against 12 measured cases on GaN and SiC, ten of this method's conduction edges were within about 0.8 eV, as often high as low. MgO's was about 3 eV too low, and that of an oxide of Al and Ti 1.5 eV too high. So a change in the barrier for electrons between insulators was no better than predicting none.", "caveats": ["By our own rule, a cell is partly crystallised if its cations' strongest Bragg peak is over half a perfect crystal's. Glassy ones have 0.15 to 0.4 of it, and some lie between.", "The hybrid's gaps of these glasses can miss those of real films by about 2 eV either way. Silica's is 9.9 eV against a measured 8.9 (Afanas'ev and Stesmans, 2000), and MgO's barriers on GaN are 2.3 eV for holes and 0.1 for electrons, against a measured 1.2 and 2.8 (Supardan and colleagues, 2019)."], "against_photoemission": "This very pair wasn't compared. In the check's SiO₂ on 4H-SiC, the insulator's conduction edge over the channel's valence edge is 0.13 eV above one group's measured value, and the barrier for holes is 0.88 eV above one group's measured value. This design may miss by another amount.", "quench_ps": 13.8, "partly_crystallised": false, "strongest_bragg_peak_of_the_cations": 0.24, "barriers_ev": {"electrons": 2.045, "holes": 3.037}, "r2scan_gap_at_one_k_point_ev": 2.234, "largest_force_left_ev_angstrom": 0.058, "structure_from_learned_potential": {"lattice_angstrom": [[9.228, 5.328, 0.0], [-9.228, 5.328, 0.0], [0.0, 0.0, 46.943]], "sites_fractional": [["Si", 0.0069, 0.5123, 0.5855], ["Si", 0.1728, 0.8389, 0.5839], ["Si", 0.0003, 0.0046, 0.5763], ["Si", 0.1647, 0.3386, 0.5837], ["Si", 0.3426, 0.6668, 0.586], ["Si", 0.3305, 0.1641, 0.5852], ["Si", 0.4971, 0.4972, 0.5819], ["Si", 0.6681, 0.8382, 0.5826], ["Si", 0.5055, 0.0039, 0.5849], ["Si", 0.6645, 0.3371, 0.5837], ["Si", 0.8278, 0.6726, 0.5861], ["Si", 0.8354, 0.1832, 0.5863], ["C", 0.1755, 0.6732, 0.5716], ["C", 0.3375, 0.0038, 0.5706], ["C", 0.1679, 0.1711, 0.5705], ["C", 0.332, 0.5006, 0.5697], ["C", 0.5015, 0.836, 0.5707], ["C", 0.4952, 0.3303, 0.57], ["C", 0.6653, 0.669, 0.5699], ["C", 0.8355, 0.0098, 0.5712], ["C", 0.6677, 0.1705, 0.5704], ["C", 0.836, 0.5087, 0.572], ["C", 0.0, 0.8355, 0.5712], ["C", 0.0013, 0.3421, 0.5707], ["Si", 0.169, 0.6675, 0.5309], ["Si", 0.3352, 0.001, 0.5305], ["Si", 0.1679, 0.1683, 0.5295], ["Si", 0.3326, 0.5006, 0.53], ["Si", 0.4992, 0.8331, 0.5305], ["Si", 0.4988, 0.3318, 0.5302], ["Si", 0.6663, 0.6664, 0.53], ["Si", 0.8331, 0.0024, 0.5297], ["Si", 0.6668, 0.1673, 0.5305], ["Si", 0.8339, 0.5018, 0.5311], ["Si", 0.9996, 0.8324, 0.5298], ["Si", 0.9997, 0.3355, 0.5306], ["C", 0.1667, 0.5, 0.5168], ["C", 0.3333, 0.8333, 0.5168], ["C", 0.1667, 1.0, 0.5168], ["C", 0.3333, 0.3333, 0.5168], ["C", 0.5, 0.6667, 0.5168], ["C", 0.5, 0.1667, 0.5168], ["C", 0.6667, 0.5, 0.5168], ["C", 0.8333, 0.8333, 0.5168], ["C", 0.6667, 1.0, 0.5168], ["C", 0.8333, 0.3333, 0.5168], ["C", 0.0, 0.6667, 0.5168], ["C", 0.0, 0.1667, 0.5168], ["Si", 0.1667, 0.5, 0.4765], ["Si", 0.3333, 0.8333, 0.4765], ["Si", 0.1667, 1.0, 0.4765], ["Si", 0.3333, 0.3333, 0.4765], ["Si", 0.5, 0.6667, 0.4765], ["Si", 0.5, 0.1667, 0.4765], ["Si", 0.6667, 0.5, 0.4765], ["Si", 0.8333, 0.8333, 0.4765], ["Si", 0.6667, 1.0, 0.4765], ["Si", 0.8333, 0.3333, 0.4765], ["Si", 0.0, 0.6667, 0.4765], ["Si", 0.0, 0.1667, 0.4765], ["C", 0.1667, 0.6667, 0.4631], ["C", 0.3333, 0.0, 0.4631], ["C", 0.1667, 0.1667, 0.4631], ["C", 0.3333, 0.5, 0.4631], ["C", 0.5, 0.8333, 0.4631], ["C", 0.5, 0.3333, 0.4631], ["C", 0.6667, 0.6667, 0.4631], ["C", 0.8333, 0.0, 0.4631], ["C", 0.6667, 0.1667, 0.4631], ["C", 0.8333, 0.5, 0.4631], ["C", 0.0, 0.8333, 0.4631], ["C", 0.0, 0.3333, 0.4631], ["Si", 0.1667, 0.6667, 0.4229], ["Si", 0.3333, 0.0, 0.4229], ["Si", 0.1667, 0.1667, 0.4229], ["Si", 0.3333, 0.5, 0.4229], ["Si", 0.5, 0.8333, 0.4229], ["Si", 0.5, 0.3333, 0.4229], ["Si", 0.6667, 0.6667, 0.4229], ["Si", 0.8333, 0.0, 0.4229], ["Si", 0.6667, 0.1667, 0.4229], ["Si", 0.8333, 0.5, 0.4229], ["Si", 0.0, 0.8333, 0.4229], ["Si", 0.0, 0.3333, 0.4229], ["C", 1.0, 0.5, 0.4096], ["C", 0.1667, 0.8333, 0.4096], ["C", 0.0, 0.0, 0.4096], ["C", 0.1667, 0.3333, 0.4096], ["C", 0.3333, 0.6667, 0.4096], ["C", 0.3333, 0.1667, 0.4096], ["C", 0.5, 0.5, 0.4096], ["C", 0.6667, 0.8333, 0.4096], ["C", 0.5, 1.0, 0.4096], ["C", 0.6667, 0.3333, 0.4096], ["C", 0.8333, 0.6667, 0.4096], ["C", 0.8333, 0.1667, 0.4096], ["Si", 1.0, 0.5, 0.3692], ["Si", 0.1667, 0.8333, 0.3692], ["Si", 0.0, 0.0, 0.3692], ["Si", 0.1667, 0.3333, 0.3692], ["Si", 0.3333, 0.6667, 0.3692], ["Si", 0.3333, 0.1667, 0.3692], ["Si", 0.5, 0.5, 0.3692], ["Si", 0.6667, 0.8333, 0.3692], ["Si", 0.5, 1.0, 0.3692], ["Si", 0.6667, 0.3333, 0.3692], ["Si", 0.8333, 0.6667, 0.3692], ["Si", 0.8333, 0.1667, 0.3692], ["C", 0.1667, 0.6667, 0.3558], ["C", 0.3333, 0.0, 0.3558], ["C", 0.1667, 0.1667, 0.3558], ["C", 0.3333, 0.5, 0.3558], ["C", 0.5, 0.8333, 0.3558], ["C", 0.5, 0.3333, 0.3558], ["C", 0.6667, 0.6667, 0.3558], ["C", 0.8333, 0.0, 0.3558], ["C", 0.6667, 0.1667, 0.3558], ["C", 0.8333, 0.5, 0.3558], ["C", 0.0, 0.8333, 0.3558], ["C", 0.0, 0.3333, 0.3558], ["H", 0.1667, 0.6667, 0.333], ["H", 0.3333, 0.0, 0.333], ["H", 0.1667, 0.1667, 0.333], ["H", 0.3333, 0.5, 0.333], ["H", 0.5, 0.8333, 0.333], ["H", 0.5, 0.3333, 0.333], ["H", 0.6667, 0.6667, 0.333], ["H", 0.8333, 0.0, 0.333], ["H", 0.6667, 0.1667, 0.333], ["H", 0.8333, 0.5, 0.333], ["H", 0.0, 0.8333, 0.333], ["H", 0.0, 0.3333, 0.333], ["Si", 0.001, 0.505, 0.0003], ["Si", 0.1625, 0.8335, 0.0022], ["Si", 0.9951, 0.0002, 0.0004], ["Si", 0.1592, 0.3329, 0.0001], ["Si", 0.3286, 0.6727, 0.9991], ["Si", 0.3288, 0.1692, 0.0001], ["Si", 0.503, 0.5026, 0.9986], ["Si", 0.6674, 0.8387, 0.9993], ["Si", 0.4999, 0.0051, 0.0001], ["Si", 0.665, 0.3322, 0.0015], ["Si", 0.8279, 0.6672, 0.9996], ["Si", 0.8295, 0.1687, 0.002], ["C", 0.165, 0.6685, 0.0148], ["C", 0.3316, 0.0028, 0.013], ["C", 0.1626, 0.1677, 0.0134], ["C", 0.3327, 0.5026, 0.0107], ["C", 0.4982, 0.8359, 0.0122], ["C", 0.498, 0.3351, 0.013], ["C", 0.6644, 0.6693, 0.013], ["C", 0.8319, 0.0028, 0.0138], ["C", 0.6637, 0.1675, 0.0155], ["C", 0.8318, 0.5026, 0.0127], ["C", 0.9943, 0.8328, 0.0136], ["C", 0.9968, 0.3367, 0.0139], ["Si", 0.1666, 0.6667, 0.0542], ["Si", 0.3335, 0.0008, 0.0536], ["Si", 0.1658, 0.1668, 0.0536], ["Si", 0.3336, 0.5007, 0.0527], ["Si", 0.4996, 0.8337, 0.0531], ["Si", 0.4995, 0.3337, 0.0536], ["Si", 0.6663, 0.6671, 0.0534], ["Si", 0.8331, 0.0002, 0.0538], ["Si", 0.666, 0.1665, 0.0546], ["Si", 0.8334, 0.5008, 0.0535], ["Si", 0.9984, 0.8328, 0.0538], ["Si", 0.9996, 0.334, 0.0539], ["C", 0.1667, 0.5, 0.0669], ["C", 0.3333, 0.8333, 0.0669], ["C", 0.1667, 1.0, 0.0669], ["C", 0.3333, 0.3333, 0.0669], ["C", 0.5, 0.6667, 0.0669], ["C", 0.5, 0.1667, 0.0669], ["C", 0.6667, 0.5, 0.0669], ["C", 0.8333, 0.8333, 0.0669], ["C", 0.6667, 1.0, 0.0669], ["C", 0.8333, 0.3333, 0.0669], ["C", 0.0, 0.6667, 0.0669], ["C", 0.0, 0.1667, 0.0669], ["Si", 0.1667, 0.5, 0.1073], ["Si", 0.3333, 0.8333, 0.1073], ["Si", 0.1667, 1.0, 0.1073], ["Si", 0.3333, 0.3333, 0.1073], ["Si", 0.5, 0.6667, 0.1073], ["Si", 0.5, 0.1667, 0.1073], ["Si", 0.6667, 0.5, 0.1073], ["Si", 0.8333, 0.8333, 0.1073], ["Si", 0.6667, 1.0, 0.1073], ["Si", 0.8333, 0.3333, 0.1073], ["Si", 0.0, 0.6667, 0.1073], ["Si", 0.0, 0.1667, 0.1073], ["C", 0.1667, 0.6667, 0.1207], ["C", 0.3333, 0.0, 0.1207], ["C", 0.1667, 0.1667, 0.1207], ["C", 0.3333, 0.5, 0.1207], ["C", 0.5, 0.8333, 0.1207], ["C", 0.5, 0.3333, 0.1207], ["C", 0.6667, 0.6667, 0.1207], ["C", 0.8333, 0.0, 0.1207], ["C", 0.6667, 0.1667, 0.1207], ["C", 0.8333, 0.5, 0.1207], ["C", 0.0, 0.8333, 0.1207], ["C", 0.0, 0.3333, 0.1207], ["Si", 0.1667, 0.6667, 0.1609], ["Si", 0.3333, 0.0, 0.1609], ["Si", 0.1667, 0.1667, 0.1609], ["Si", 0.3333, 0.5, 0.1609], ["Si", 0.5, 0.8333, 0.1609], ["Si", 0.5, 0.3333, 0.1609], ["Si", 0.6667, 0.6667, 0.1609], ["Si", 0.8333, 0.0, 0.1609], ["Si", 0.6667, 0.1667, 0.1609], ["Si", 0.8333, 0.5, 0.1609], ["Si", 0.0, 0.8333, 0.1609], ["Si", 0.0, 0.3333, 0.1609], ["C", 1.0, 0.5, 0.1742], ["C", 0.1667, 0.8333, 0.1742], ["C", 0.0, 0.0, 0.1742], ["C", 0.1667, 0.3333, 0.1742], ["C", 0.3333, 0.6667, 0.1742], ["C", 0.3333, 0.1667, 0.1742], ["C", 0.5, 0.5, 0.1742], ["C", 0.6667, 0.8333, 0.1742], ["C", 0.5, 1.0, 0.1742], ["C", 0.6667, 0.3333, 0.1742], ["C", 0.8333, 0.6667, 0.1742], ["C", 0.8333, 0.1667, 0.1742], ["Si", 1.0, 0.5, 0.2145], ["Si", 0.1667, 0.8333, 0.2145], ["Si", 0.0, 0.0, 0.2145], ["Si", 0.1667, 0.3333, 0.2145], ["Si", 0.3333, 0.6667, 0.2145], ["Si", 0.3333, 0.1667, 0.2145], ["Si", 0.5, 0.5, 0.2145], ["Si", 0.6667, 0.8333, 0.2145], ["Si", 0.5, 1.0, 0.2145], ["Si", 0.6667, 0.3333, 0.2145], ["Si", 0.8333, 0.6667, 0.2145], ["Si", 0.8333, 0.1667, 0.2145], ["C", 0.1667, 0.6667, 0.228], ["C", 0.3333, 0.0, 0.228], ["C", 0.1667, 0.1667, 0.228], ["C", 0.3333, 0.5, 0.228], ["C", 0.5, 0.8333, 0.228], ["C", 0.5, 0.3333, 0.228], ["C", 0.6667, 0.6667, 0.228], ["C", 0.8333, 0.0, 0.228], ["C", 0.6667, 0.1667, 0.228], ["C", 0.8333, 0.5, 0.228], ["C", 0.0, 0.8333, 0.228], ["C", 0.0, 0.3333, 0.228], ["H", 0.1667, 0.6667, 0.2508], ["H", 0.3333, 0.0, 0.2508], ["H", 0.1667, 0.1667, 0.2508], ["H", 0.3333, 0.5, 0.2508], ["H", 0.5, 0.8333, 0.2508], ["H", 0.5, 0.3333, 0.2508], ["H", 0.6667, 0.6667, 0.2508], ["H", 0.8333, 0.0, 0.2508], ["H", 0.6667, 0.1667, 0.2508], ["H", 0.8333, 0.5, 0.2508], ["H", 0.0, 0.8333, 0.2508], ["H", 0.0, 0.3333, 0.2508], ["O", 0.3548, 0.9962, 0.6606], ["O", 0.3361, 0.3868, 0.7737], ["O", 0.3187, 0.1741, 0.9655], ["O", 0.1306, 0.0797, 0.7618], ["O", 0.655, 0.1301, 0.7208], ["O", 0.6473, 0.6856, 0.9193], ["Si", 0.4264, 0.8021, 0.8611], ["O", 0.8224, 0.2171, 0.8704], ["O", 0.5123, 0.9958, 0.6194], ["Si", 0.225, 0.373, 0.7487], ["Ga", 0.0536, 0.8776, 0.9454], ["O", 0.4591, 0.2003, 0.7314], ["Ga", 0.7815, 0.1834, 0.8346], ["O", 0.8656, 0.474, 0.6631], ["O", 0.2005, 0.9735, 0.7205], ["O", 0.1065, 0.9576, 0.6629], ["Si", 0.4411, 0.5673, 0.6395], ["O", 0.4506, 0.2402, 0.9164], ["O", 0.8518, 0.5902, 0.7608], ["O", 0.9859, 0.9858, 0.9655], ["Si", 0.0426, 0.9592, 0.7855], ["O", 0.6694, 0.3165, 0.9668], ["O", 0.8698, 0.1283, 0.8112], ["Ga", 0.0614, 0.9633, 0.8893], ["O", 0.1599, 0.3333, 0.6177], ["O", 0.9976, 0.5121, 0.7274], ["O", 0.2375, 0.2855, 0.9212], ["O", 0.8371, 0.2088, 0.62], ["O", 0.5312, 0.5031, 0.9634], ["Si", 0.1399, 0.0877, 0.7271], ["O", 0.1523, 0.8222, 0.9678], ["O", 0.3959, 0.8763, 0.7467], ["O", 0.5922, 0.2774, 0.8716], ["O", 0.2941, 0.1339, 0.6195], ["O", 0.6049, 0.1739, 0.8236], ["Si", 0.537, 0.8653, 0.7531], ["O", 0.2816, 0.3008, 0.8278], ["O", 0.2702, 0.7258, 0.8764], ["O", 0.6925, 0.4729, 0.919], ["O", 0.8179, 0.7031, 0.6204], ["O", 0.6652, 0.9942, 0.7732], ["Si", 0.7397, 0.7762, 0.6397], ["O", 0.5227, 0.0336, 0.9653], ["Si", 0.5417, 0.2189, 0.7916], ["Si", 0.6128, 0.6544, 0.8833], ["O", 0.3277, 0.446, 0.6609], ["O", 0.4017, 0.7581, 0.8278], ["O", 0.1962, 0.0183, 0.9204], ["Ga", 0.7653, 0.3112, 0.6425], ["O", 0.086, 0.4371, 0.6637], ["Si", 0.5649, 0.3674, 0.8964], ["O", 0.9731, 0.2454, 0.9174], ["Si", 0.8721, 0.5587, 0.7272], ["O", 0.0735, 0.1853, 0.6645], ["Si", 0.6713, 0.1751, 0.9535], ["Si", 0.5074, 0.7225, 0.8081], ["O", 0.0805, 0.5824, 0.78], ["Si", 0.2993, 0.1837, 0.9318], ["Si", 0.4049, 0.4015, 0.8046], ["Si", 0.1592, 0.6168, 0.9447], ["O", 0.221, 0.2644, 0.7239], ["O", 0.8141, 0.6627, 0.9632], ["Si", 0.6288, 0.257, 0.7328], ["O", 0.3702, 0.6509, 0.6205], ["Ga", 0.3543, 0.0186, 0.7465], ["O", 0.8086, 0.1668, 0.9674], ["Si", 0.2088, 0.1376, 0.8394], ["O", 0.4877, 0.7247, 0.7743], ["Si", 0.8159, 0.1603, 0.9022], ["Si", 0.2306, 0.9887, 0.6403], ["Si", 0.1572, 0.3469, 0.6524], ["Si", 0.7728, 0.9754, 0.7946], ["Si", 0.6706, 0.5754, 0.9419], ["O", 0.7633, 0.9908, 0.9049], ["O", 0.6835, 0.8515, 0.6166], ["O", 0.8208, 0.0871, 0.6886], ["O", 0.9669, 0.5547, 0.8736], ["O", 0.6287, 0.1805, 0.6648], ["O", 0.0978, 0.022, 0.8171], ["O", 0.9243, 0.8547, 0.9168], ["O", 0.8757, 0.9188, 0.7818], ["O", 0.5142, 0.4763, 0.8827], ["O", 0.9208, 0.7018, 0.7091], ["O", 0.3063, 0.6853, 0.9646], ["Ga", 0.8938, 0.6546, 0.853], ["O", 0.2554, 0.5355, 0.7392], ["O", 0.0702, 0.8252, 0.7816], ["O", 0.1826, 0.5058, 0.9244], ["O", 0.8994, 0.6139, 0.8166], ["O", 0.1165, 0.1188, 0.868], ["O", 0.5265, 0.3522, 0.8043], ["O", 0.133, 0.3227, 0.9661], ["O", 0.85, 0.8978, 0.6606], ["O", 0.4966, 0.9818, 0.8645], ["O", 0.5256, 0.7391, 0.8752], ["O", 0.1324, 0.7045, 0.6697], ["Si", 0.0945, 0.4982, 0.7519], ["O", 0.1732, 0.8526, 0.618], ["Si", 0.6595, 0.0057, 0.7014], ["O", 0.4814, 0.565, 0.817], ["Si", 0.1109, 0.6931, 0.8856], ["O", 0.4884, 0.487, 0.6159], ["O", 0.667, 0.2695, 0.7682], ["O", 0.6686, 0.8509, 0.8177], ["O", 0.6734, 0.8439, 0.9651], ["O", 0.6992, 0.1894, 0.9199], ["Si", 0.514, 0.0236, 0.654], ["Ga", 0.7835, 0.8911, 0.9334], ["Ga", 0.0846, 0.8215, 0.69], ["O", 0.7218, 0.4149, 0.7189], ["O", 0.0295, 0.5405, 0.6193], ["O", 0.6527, 0.3403, 0.6171], ["O", 0.0186, 0.5209, 0.9654], ["O", 0.5916, 0.6671, 0.6564], ["O", 0.1183, 0.7053, 0.9208], ["O", 0.0772, 0.8178, 0.8714], ["Si", 0.4978, 0.1284, 0.8534], ["O", 0.9922, 0.0124, 0.7094], ["O", 0.5436, 0.9217, 0.6755], ["Si", 0.9399, 0.0447, 0.6791], ["O", 0.0621, 0.3332, 0.7609], ["Si", 0.9734, 0.6498, 0.7854], ["Si", 0.0335, 0.5509, 0.6551], ["Si", 0.1281, 0.3387, 0.9318], ["O", 0.6217, 0.8731, 0.724], ["O", 0.3897, 0.0789, 0.7851], ["O", 0.3388, 0.1008, 0.8474], ["O", 0.7608, 0.7013, 0.8663]]}, "structure_after_r2scan": {"lattice_angstrom": [[9.228, 5.328, 0.0], [-9.228, 5.328, 0.0], [0.0, 0.0, 46.943]], "sites_fractional": [["Si", 0.0063, 0.5071, 0.5852], ["Si", 0.1719, 0.8346, 0.5837], ["Si", 0.9998, 0.0013, 0.5767], ["Si", 0.1635, 0.3336, 0.5833], ["Si", 0.3414, 0.663, 0.5858], ["Si", 0.3296, 0.1596, 0.5853], ["Si", 0.4957, 0.4935, 0.5818], ["Si", 0.6686, 0.8347, 0.5828], ["Si", 0.5051, 0.0003, 0.5847], ["Si", 0.6634, 0.3331, 0.5837], ["Si", 0.8266, 0.667, 0.5856], ["Si", 0.8341, 0.1788, 0.5858], ["C", 0.1742, 0.6695, 0.5715], ["C", 0.3369, 0.0001, 0.5706], ["C", 0.1676, 0.1674, 0.5704], ["C", 0.3309, 0.497, 0.5696], ["C", 0.5016, 0.8328, 0.5709], ["C", 0.4947, 0.3274, 0.5701], ["C", 0.6642, 0.6654, 0.5698], ["C", 0.8347, 0.0064, 0.571], ["C", 0.6664, 0.1672, 0.5702], ["C", 0.8354, 0.5042, 0.572], ["C", 0.9993, 0.832, 0.5713], ["C", 0.0008, 0.3381, 0.5705], ["Si", 0.1691, 0.6671, 0.5309], ["Si", 0.3352, 0.0005, 0.5306], ["Si", 0.1677, 0.1675, 0.5295], ["Si", 0.3323, 0.5, 0.5301], ["Si", 0.4993, 0.8325, 0.5306], ["Si", 0.4985, 0.3311, 0.5303], ["Si", 0.6658, 0.6657, 0.5301], ["Si", 0.8332, 0.0019, 0.5298], ["Si", 0.6666, 0.1668, 0.5306], ["Si", 0.8337, 0.5008, 0.5312], ["Si", 0.9995, 0.8321, 0.5298], ["Si", 0.9997, 0.3347, 0.5306], ["C", 0.1667, 0.5, 0.5168], ["C", 0.3333, 0.8333, 0.5168], ["C", 0.1667, 1.0, 0.5168], ["C", 0.3333, 0.3333, 0.5168], ["C", 0.5, 0.6667, 0.5168], ["C", 0.5, 0.1667, 0.5168], ["C", 0.6667, 0.5, 0.5168], ["C", 0.8333, 0.8333, 0.5168], ["C", 0.6667, 1.0, 0.5168], ["C", 0.8333, 0.3333, 0.5168], ["C", 0.0, 0.6667, 0.5168], ["C", 0.0, 0.1667, 0.5168], ["Si", 0.1667, 0.5, 0.4765], ["Si", 0.3333, 0.8333, 0.4765], ["Si", 0.1667, 1.0, 0.4765], ["Si", 0.3333, 0.3333, 0.4765], ["Si", 0.5, 0.6667, 0.4765], ["Si", 0.5, 0.1667, 0.4765], ["Si", 0.6667, 0.5, 0.4765], ["Si", 0.8333, 0.8333, 0.4765], ["Si", 0.6667, 1.0, 0.4765], ["Si", 0.8333, 0.3333, 0.4765], ["Si", 0.0, 0.6667, 0.4765], ["Si", 0.0, 0.1667, 0.4765], ["C", 0.1667, 0.6667, 0.4631], ["C", 0.3333, 0.0, 0.4631], ["C", 0.1667, 0.1667, 0.4631], ["C", 0.3333, 0.5, 0.4631], ["C", 0.5, 0.8333, 0.4631], ["C", 0.5, 0.3333, 0.4631], ["C", 0.6667, 0.6667, 0.4631], ["C", 0.8333, 0.0, 0.4631], ["C", 0.6667, 0.1667, 0.4631], ["C", 0.8333, 0.5, 0.4631], ["C", 0.0, 0.8333, 0.4631], ["C", 0.0, 0.3333, 0.4631], ["Si", 0.1667, 0.6667, 0.4229], ["Si", 0.3333, 0.0, 0.4229], ["Si", 0.1667, 0.1667, 0.4229], ["Si", 0.3333, 0.5, 0.4229], ["Si", 0.5, 0.8333, 0.4229], ["Si", 0.5, 0.3333, 0.4229], ["Si", 0.6667, 0.6667, 0.4229], ["Si", 0.8333, 0.0, 0.4229], ["Si", 0.6667, 0.1667, 0.4229], ["Si", 0.8333, 0.5, 0.4229], ["Si", 0.0, 0.8333, 0.4229], ["Si", 0.0, 0.3333, 0.4229], ["C", 1.0, 0.5, 0.4096], ["C", 0.1667, 0.8333, 0.4096], ["C", 0.0, 0.0, 0.4096], ["C", 0.1667, 0.3333, 0.4096], ["C", 0.3333, 0.6667, 0.4096], ["C", 0.3333, 0.1667, 0.4096], ["C", 0.5, 0.5, 0.4096], ["C", 0.6667, 0.8333, 0.4096], ["C", 0.5, 1.0, 0.4096], ["C", 0.6667, 0.3333, 0.4096], ["C", 0.8333, 0.6667, 0.4096], ["C", 0.8333, 0.1667, 0.4096], ["Si", 1.0, 0.5, 0.3692], ["Si", 0.1667, 0.8333, 0.3692], ["Si", 0.0, 0.0, 0.3692], ["Si", 0.1667, 0.3333, 0.3692], ["Si", 0.3333, 0.6667, 0.3692], ["Si", 0.3333, 0.1667, 0.3692], ["Si", 0.5, 0.5, 0.3692], ["Si", 0.6667, 0.8333, 0.3692], ["Si", 0.5, 1.0, 0.3692], ["Si", 0.6667, 0.3333, 0.3692], ["Si", 0.8333, 0.6667, 0.3692], ["Si", 0.8333, 0.1667, 0.3692], ["C", 0.1667, 0.6667, 0.3558], ["C", 0.3333, 0.0, 0.3558], ["C", 0.1667, 0.1667, 0.3558], ["C", 0.3333, 0.5, 0.3558], ["C", 0.5, 0.8333, 0.3558], ["C", 0.5, 0.3333, 0.3558], ["C", 0.6667, 0.6667, 0.3558], ["C", 0.8333, 0.0, 0.3558], ["C", 0.6667, 0.1667, 0.3558], ["C", 0.8333, 0.5, 0.3558], ["C", 0.0, 0.8333, 0.3558], ["C", 0.0, 0.3333, 0.3558], ["H", 0.1667, 0.6667, 0.333], ["H", 0.3333, 0.0, 0.333], ["H", 0.1667, 0.1667, 0.333], ["H", 0.3333, 0.5, 0.333], ["H", 0.5, 0.8333, 0.333], ["H", 0.5, 0.3333, 0.333], ["H", 0.6667, 0.6667, 0.333], ["H", 0.8333, 0.0, 0.333], ["H", 0.6667, 0.1667, 0.333], ["H", 0.8333, 0.5, 0.333], ["H", 0.0, 0.8333, 0.333], ["H", 0.0, 0.3333, 0.333], ["Si", 0.0029, 0.5017, 0.0001], ["Si", 0.1642, 0.8302, 0.0018], ["Si", 0.9963, 0.9973, 0.0003], ["Si", 0.1611, 0.329, 1.0], ["Si", 0.3303, 0.6686, 0.999], ["Si", 0.3305, 0.1656, 0.0001], ["Si", 0.5045, 0.4986, 0.9984], ["Si", 0.668, 0.8343, 0.9989], ["Si", 0.5016, 0.002, 0.9998], ["Si", 0.6666, 0.3287, 0.0013], ["Si", 0.8293, 0.6634, 0.9996], ["Si", 0.8317, 0.1658, 0.0021], ["C", 0.1666, 0.6658, 0.0146], ["C", 0.3331, 0.9998, 0.0129], ["C", 0.1644, 0.1648, 0.0134], ["C", 0.3341, 0.4992, 0.0106], ["C", 0.4995, 0.8329, 0.0119], ["C", 0.4994, 0.3317, 0.0129], ["C", 0.6656, 0.666, 0.0129], ["C", 0.8326, 0.9994, 0.0137], ["C", 0.6653, 0.1647, 0.0153], ["C", 0.8333, 0.4993, 0.0125], ["C", 0.9959, 0.83, 0.0135], ["C", 0.999, 0.3339, 0.0138], ["Si", 0.1667, 0.6663, 0.0541], ["Si", 0.3338, 0.0002, 0.0535], ["Si", 0.166, 0.1661, 0.0536], ["Si", 0.3339, 0.5, 0.0526], ["Si", 0.4998, 0.8333, 0.053], ["Si", 0.4997, 0.333, 0.0534], ["Si", 0.6664, 0.6665, 0.0533], ["Si", 0.8331, 0.9996, 0.0537], ["Si", 0.6661, 0.166, 0.0545], ["Si", 0.8337, 0.5002, 0.0534], ["Si", 0.9985, 0.8322, 0.0537], ["Si", 0.9998, 0.3336, 0.0538], ["C", 0.1667, 0.5, 0.0669], ["C", 0.3333, 0.8333, 0.0669], ["C", 0.1667, 1.0, 0.0669], ["C", 0.3333, 0.3333, 0.0669], ["C", 0.5, 0.6667, 0.0669], ["C", 0.5, 0.1667, 0.0669], ["C", 0.6667, 0.5, 0.0669], ["C", 0.8333, 0.8333, 0.0669], ["C", 0.6667, 1.0, 0.0669], ["C", 0.8333, 0.3333, 0.0669], ["C", 0.0, 0.6667, 0.0669], ["C", 0.0, 0.1667, 0.0669], ["Si", 0.1667, 0.5, 0.1073], ["Si", 0.3333, 0.8333, 0.1073], ["Si", 0.1667, 1.0, 0.1073], ["Si", 0.3333, 0.3333, 0.1073], ["Si", 0.5, 0.6667, 0.1073], ["Si", 0.5, 0.1667, 0.1073], ["Si", 0.6667, 0.5, 0.1073], ["Si", 0.8333, 0.8333, 0.1073], ["Si", 0.6667, 1.0, 0.1073], ["Si", 0.8333, 0.3333, 0.1073], ["Si", 0.0, 0.6667, 0.1073], ["Si", 0.0, 0.1667, 0.1073], ["C", 0.1667, 0.6667, 0.1207], ["C", 0.3333, 0.0, 0.1207], ["C", 0.1667, 0.1667, 0.1207], ["C", 0.3333, 0.5, 0.1207], ["C", 0.5, 0.8333, 0.1207], ["C", 0.5, 0.3333, 0.1207], ["C", 0.6667, 0.6667, 0.1207], ["C", 0.8333, 0.0, 0.1207], ["C", 0.6667, 0.1667, 0.1207], ["C", 0.8333, 0.5, 0.1207], ["C", 0.0, 0.8333, 0.1207], ["C", 0.0, 0.3333, 0.1207], ["Si", 0.1667, 0.6667, 0.1609], ["Si", 0.3333, 0.0, 0.1609], ["Si", 0.1667, 0.1667, 0.1609], ["Si", 0.3333, 0.5, 0.1609], ["Si", 0.5, 0.8333, 0.1609], ["Si", 0.5, 0.3333, 0.1609], ["Si", 0.6667, 0.6667, 0.1609], ["Si", 0.8333, 0.0, 0.1609], ["Si", 0.6667, 0.1667, 0.1609], ["Si", 0.8333, 0.5, 0.1609], ["Si", 0.0, 0.8333, 0.1609], ["Si", 0.0, 0.3333, 0.1609], ["C", 1.0, 0.5, 0.1742], ["C", 0.1667, 0.8333, 0.1742], ["C", 0.0, 0.0, 0.1742], ["C", 0.1667, 0.3333, 0.1742], ["C", 0.3333, 0.6667, 0.1742], ["C", 0.3333, 0.1667, 0.1742], ["C", 0.5, 0.5, 0.1742], ["C", 0.6667, 0.8333, 0.1742], ["C", 0.5, 1.0, 0.1742], ["C", 0.6667, 0.3333, 0.1742], ["C", 0.8333, 0.6667, 0.1742], ["C", 0.8333, 0.1667, 0.1742], ["Si", 1.0, 0.5, 0.2145], ["Si", 0.1667, 0.8333, 0.2145], ["Si", 0.0, 0.0, 0.2145], ["Si", 0.1667, 0.3333, 0.2145], ["Si", 0.3333, 0.6667, 0.2145], ["Si", 0.3333, 0.1667, 0.2145], ["Si", 0.5, 0.5, 0.2145], ["Si", 0.6667, 0.8333, 0.2145], ["Si", 0.5, 1.0, 0.2145], ["Si", 0.6667, 0.3333, 0.2145], ["Si", 0.8333, 0.6667, 0.2145], ["Si", 0.8333, 0.1667, 0.2145], ["C", 0.1667, 0.6667, 0.228], ["C", 0.3333, 0.0, 0.228], ["C", 0.1667, 0.1667, 0.228], ["C", 0.3333, 0.5, 0.228], ["C", 0.5, 0.8333, 0.228], ["C", 0.5, 0.3333, 0.228], ["C", 0.6667, 0.6667, 0.228], ["C", 0.8333, 0.0, 0.228], ["C", 0.6667, 0.1667, 0.228], ["C", 0.8333, 0.5, 0.228], ["C", 0.0, 0.8333, 0.228], ["C", 0.0, 0.3333, 0.228], ["H", 0.1667, 0.6667, 0.2508], ["H", 0.3333, 0.0, 0.2508], ["H", 0.1667, 0.1667, 0.2508], ["H", 0.3333, 0.5, 0.2508], ["H", 0.5, 0.8333, 0.2508], ["H", 0.5, 0.3333, 0.2508], ["H", 0.6667, 0.6667, 0.2508], ["H", 0.8333, 0.0, 0.2508], ["H", 0.6667, 0.1667, 0.2508], ["H", 0.8333, 0.5, 0.2508], ["H", 0.0, 0.8333, 0.2508], ["H", 0.0, 0.3333, 0.2508], ["O", 0.3578, 0.9858, 0.6605], ["O", 0.3539, 0.3661, 0.772], ["O", 0.3224, 0.167, 0.9654], ["O", 0.1463, 0.0574, 0.7615], ["O", 0.6576, 0.1033, 0.7206], ["O", 0.6528, 0.6698, 0.9186], ["Si", 0.438, 0.7832, 0.86], ["O", 0.8316, 0.199, 0.8701], ["O", 0.5139, 0.9908, 0.6191], ["Si", 0.2394, 0.3508, 0.7478], ["Ga", 0.0552, 0.8756, 0.9461], ["O", 0.4671, 0.1774, 0.7329], ["Ga", 0.7884, 0.1518, 0.8346], ["O", 0.8631, 0.4682, 0.6622], ["O", 0.2118, 0.9521, 0.7198], ["O", 0.1085, 0.941, 0.6638], ["Si", 0.4362, 0.5592, 0.6394], ["O", 0.4552, 0.2235, 0.9159], ["O", 0.8617, 0.5611, 0.7616], ["O", 0.9865, 0.9818, 0.9654], ["Si", 0.0579, 0.9333, 0.7847], ["O", 0.6726, 0.3117, 0.9665], ["O", 0.8772, 0.0962, 0.8116], ["Ga", 0.0679, 0.9469, 0.8891], ["O", 0.1558, 0.3207, 0.6174], ["O", 0.0041, 0.4821, 0.7275], ["O", 0.2474, 0.2789, 0.921], ["O", 0.8349, 0.2025, 0.6196], ["O", 0.5337, 0.4951, 0.9633], ["Si", 0.1518, 0.0662, 0.7267], ["O", 0.1532, 0.8173, 0.9675], ["O", 0.4054, 0.8527, 0.7471], ["O", 0.6021, 0.2592, 0.8718], ["O", 0.2916, 0.1241, 0.6197], ["O", 0.6177, 0.1542, 0.8237], ["Si", 0.5459, 0.839, 0.7523], ["O", 0.2884, 0.2702, 0.8251], ["O", 0.2817, 0.7117, 0.8751], ["O", 0.6965, 0.458, 0.9194], ["O", 0.8134, 0.689, 0.62], ["O", 0.6799, 0.9652, 0.7719], ["Si", 0.7379, 0.7628, 0.6396], ["O", 0.5267, 0.0298, 0.9649], ["Si", 0.5536, 0.1943, 0.7916], ["Si", 0.6225, 0.6354, 0.8826], ["O", 0.3201, 0.4379, 0.6606], ["O", 0.4155, 0.7387, 0.8267], ["O", 0.1992, 0.009, 0.9207], ["Ga", 0.7622, 0.3023, 0.6422], ["O", 0.0677, 0.4089, 0.6632], ["Si", 0.5732, 0.3501, 0.8963], ["O", 0.9789, 0.2241, 0.9172], ["Si", 0.8815, 0.533, 0.7278], ["O", 0.0753, 0.1668, 0.6635], ["Si", 0.6762, 0.1709, 0.9533], ["Si", 0.5164, 0.6957, 0.8073], ["O", 0.0926, 0.5558, 0.7798], ["Si", 0.3056, 0.174, 0.9316], ["Si", 0.4159, 0.3759, 0.8034], ["Si", 0.1635, 0.6047, 0.9444], ["O", 0.234, 0.2421, 0.7228], ["O", 0.8161, 0.6549, 0.9631], ["Si", 0.6368, 0.2323, 0.7332], ["O", 0.3686, 0.6453, 0.6203], ["Ga", 0.3616, 0.9935, 0.7472], ["O", 0.8131, 0.1642, 0.9674], ["Si", 0.2191, 0.1111, 0.8385], ["O", 0.4969, 0.6981, 0.7733], ["Si", 0.8204, 0.1457, 0.9024], ["Si", 0.2327, 0.979, 0.6405], ["Si", 0.151, 0.3301, 0.6519], ["Si", 0.7846, 0.9454, 0.7939], ["Si", 0.6736, 0.5615, 0.942], ["O", 0.7583, 0.9747, 0.905], ["O", 0.6891, 0.8462, 0.617], ["O", 0.826, 0.065, 0.6886], ["O", 0.9801, 0.5397, 0.8741], ["O", 0.6323, 0.1695, 0.6653], ["O", 0.1119, 0.9888, 0.8167], ["O", 0.9282, 0.8462, 0.9166], ["O", 0.8912, 0.8933, 0.7812], ["O", 0.5233, 0.4577, 0.8818], ["O", 0.9333, 0.6796, 0.7105], ["O", 0.3092, 0.6761, 0.9643], ["Ga", 0.9068, 0.6372, 0.853], ["O", 0.2646, 0.5111, 0.7382], ["O", 0.0857, 0.8003, 0.7791], ["O", 0.1824, 0.4909, 0.9241], ["O", 0.9194, 0.6004, 0.8167], ["O", 0.1249, 0.098, 0.8665], ["O", 0.5397, 0.3297, 0.8035], ["O", 0.1359, 0.3127, 0.9659], ["O", 0.8525, 0.8765, 0.6612], ["O", 0.5131, 0.9632, 0.8634], ["O", 0.536, 0.7193, 0.874], ["O", 0.1376, 0.686, 0.6694], ["Si", 0.1043, 0.4708, 0.7516], ["O", 0.1736, 0.8445, 0.618], ["Si", 0.6632, 0.9819, 0.7006], ["O", 0.4862, 0.5374, 0.8164], ["Si", 0.1243, 0.6802, 0.8856], ["O", 0.4828, 0.4789, 0.6159], ["O", 0.6789, 0.2415, 0.7683], ["O", 0.68, 0.8191, 0.8165], ["O", 0.6729, 0.8343, 0.9645], ["O", 0.7085, 0.1836, 0.9198], ["Si", 0.5175, 0.014, 0.6538], ["Ga", 0.782, 0.8756, 0.933], ["Ga", 0.0919, 0.8022, 0.69], ["O", 0.7302, 0.3902, 0.7193], ["O", 0.0315, 0.5306, 0.6191], ["O", 0.6497, 0.3325, 0.6172], ["O", 0.0221, 0.5146, 0.9651], ["O", 0.5877, 0.657, 0.6562], ["O", 0.1341, 0.6984, 0.9203], ["O", 0.0871, 0.8029, 0.8715], ["Si", 0.511, 0.1099, 0.8535], ["O", 0.0015, 0.995, 0.7097], ["O", 0.5474, 0.9082, 0.6743], ["Si", 0.947, 0.0247, 0.6792], ["O", 0.0764, 0.3072, 0.7606], ["Si", 0.988, 0.6262, 0.7852], ["Si", 0.0303, 0.5346, 0.6546], ["Si", 0.1326, 0.3252, 0.9317], ["O", 0.6237, 0.8456, 0.7222], ["O", 0.4017, 0.0531, 0.7858], ["O", 0.3512, 0.0799, 0.8478], ["O", 0.7713, 0.6808, 0.866]]}, "definitions": "The barrier for holes is the channel's valence edge less the insulator's, and that for electrons is the insulator's conduction edge less the channel's. By our own rule, the glass's valence edge passes over one filled level for every 20 anions, which in oxides usually puts it 0.2 to 0.7 eV under the highest, and with nitrogen can put it further. Its conduction edge passes over up to as many empty levels that are spread over fewer than ten atoms.", "run_times": ["r²SCAN and HSE06 on the channel's crystal (8 atoms): 8 s on 16 vCPUs (Intel Xeon).", "melt, quench and vibrations of the glass with PET-MAD, 6 runs (116 atoms): 928 to 2,333 s each on 4 vCPUs (AMD EPYC, Intel Xeon).", "r²SCAN relaxation of the glass in the DFT code, 6 runs (116 atoms): 116 to 770 s each on 16 vCPUs (AMD EPYC, Intel Xeon).", "levels of the glass in the DFT code, once with HSE06 and twice with dielectric-dependent PBE0, 6 runs (116 atoms): 387 to 1,150 s each on 16 vCPUs (AMD EPYC, Intel Xeon).", "melt and quench of the insulator on the channel with PET-MAD, 10 runs (296 atoms): 733 to 2,081 s each on 16 vCPUs (AMD EPYC, Intel Xeon).", "r²SCAN relaxation of the stack in the DFT code, 10 runs (392 atoms): 234 to 680 s each on 16 vCPUs (Intel Xeon)."]}